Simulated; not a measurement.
{"formula": "Ca4O(PO4)2", "space_group": "P2_1", "property": "surface energy and band edges", "of": {"face": "(0 1 1)", "terminations": ["O, with half a plane of O at 0.40 Å and O at 0.58 Å beneath it as cut", "half a plane of O, with O at 0.74 Å beneath it as cut"]}, "method": {"name": "r²SCAN on a slab", "program": "dft"}, "notes": ["The cut isn't flat, but goes round some atoms.", "The cut breaks 20.7 Ca–O (2.22 to 2.84 Å) bonds per nm², for the two new faces together.", "The slab's two sides differ, so its energy and stress are their means, and any pair of numbers is in the order of the terminations.", "The slab is bare and stoichiometric. A learned potential (PET-OMat) chose its cut.", "The remaining notes are on the crystal's structure and ground state.", "The gap in r²SCAN is typically 20 to 30% too narrow, by our tests."], "caution": "Some of these results are doubtful; see the notes after them.", "structure": {"cell": {"a": 6.999, "b": 11.944, "c": 9.432, "beta": 90.85}, "sites": [["Ca", "2a", 0.0133, 0, 0.3628], ["Ca", "2a", 0.0324, 0.7748, 0.8935], ["Ca", "2a", 0.2301, 0.2348, 0.4683], ["Ca", "2a", 0.248, 0.5098, 0.0127], ["Ca", "2a", 0.2583, 0.0395, 0.7436], ["Ca", "2a", 0.2708, 0.7312, 0.2526], ["Ca", "2a", 0.4675, 0.2297, 0.1027], ["Ca", "2a", 0.4867, 0.9848, 0.4127], ["P", "2a", 0.2319, 0.3229, 0.7852], ["P", "2a", 0.239, 0.008, 0.0895], ["P", "2a", 0.2368, 0.4726, 0.3198], ["P", "2a", 0.2904, 0.7571, 0.6248], ["O", "2a", 0.0425, 0.2985, 0.7064], ["O", "2a", 0.0797, 0.5491, 0.2612], ["O", "2a", 0.0825, 0.958, 0.9929], ["O", "2a", 0.096, 0.6955, 0.6263], ["O", "2a", 0.1653, 0.1172, 0.1596], ["O", "2a", 0.2089, 0.4347, 0.4745], ["O", "2a", 0.2288, 0.2952, 0.9446], ["O", "2a", 0.2309, 0.0592, 0.5099], ["O", "2a", 0.2476, 0.3655, 0.227], ["O", "2a", 0.2645, 0.6932, 0.0156], ["O", "2a", 0.2705, 0.4509, 0.774], ["O", "2a", 0.2901, 0.9293, 0.2137], ["O", "2a", 0.2891, 0.8419, 0.75], ["O", "2a", 0.3276, 0.8143, 0.4835], ["O", "2a", 0.3851, 0.2528, 0.7113], ["O", "2a", 0.4137, 0.0373, -0.0014], ["O", "2a", 0.4218, 0.5406, 0.314], ["O", "2a", 0.4585, 0.6748, 0.6578]], "relaxed_in": "r²SCAN", "starting_structure": "a measured one from the Crystallography Open Database", "slab": {"atoms": 180, "thickness_A": 22.2, "surface_cell": {"a": 7.0, "b": 15.22, "gamma": 90.5}}}, "values": {"mean_surface_energy_J_per_m2": null, "ionisation_energy_eV": null, "electron_affinity_eV": null}, "ground_state": {"method": "r²SCAN", "program": "dft", "energy_above_hull_meV_per_atom": 0, "magnetic_order": "none"}, "notes_on_the_results": {"notes": ["As cut, the slab has an electric field inside, from a polar cut or from charge that passes between its sides, and it wasn't relaxed. Another termination of this face needn't have one. Such a field tilts a slab's levels, and makes its energy depend on its thickness. So its figures are unreliable, and none is given as a value."], "on_the_method": {"known_error": "None applies, since it gives no value."}}, "run_times": {"this_property": ["The learned potential PET-OMat, first guess at the structure, which DFT may not use (60 atoms): 19 s on 4 vCPUs (AMD EPYC).", "The learned potential PET-OMat, screening and relaxations of candidate slabs, 7 runs: from 8 s (at most 128 atoms) to 19 min (at most 200 atoms, 5 faces) on 16 vCPUs, summing to 66 min.", "r²SCAN relaxation in a fixed cell, 6 runs (cell with vacuum): from 72 s (120 atoms, 4 k-points, 6 steps) to 4.6 min (180 atoms, 6 k-points, 7 steps) on 16 vCPUs (AMD EPYC), summing to 15 min.", "r²SCAN single point, 24 runs: from 21 s (60 atoms, 3×3×3 k-mesh) to 13 min (180 atoms, 32 k-points, cell with vacuum) on 16 vCPUs (AMD EPYC), summing to 77 min.", "r²SCAN single point (300 atoms, 24 k-points, cell with vacuum): 28 min on 32 vCPUs (Intel Xeon).", "r²SCAN single point with band energies, 5 runs: from 13 s (60 atoms, 8 k-points, bands at 1 k-point) to 5.6 min (180 atoms, 6 k-points, bands at 12 k-points, cell with vacuum) on 16 vCPUs (AMD EPYC), summing to 17 min.", "HSE06 single point (60 atoms, 8 k-points): 37 s on 32 vCPUs (AMD EPYC).", "HSE06 single point, 3 runs (120 atoms, 4 k-points, cell with vacuum): 3.5 to 4.7 min each on 16 vCPUs (AMD EPYC), summing to 13 min.", "Together these used 65 vCPU-hours.", "These runs were for 7 cuts of its faces together."]}}